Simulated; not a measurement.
{"formula": "Zn3In2O6", "space_group": "R3m", "property": "electric field gradients and quadrupole couplings", "method": {"name": "r²SCAN", "program": "dft", "known_error": "In our tests on 74 crystals, 83 quadrupole couplings of various elements lay typically 10% from the measured ones, and within 25% four times in five, though small ones can be far off."}, "notes": ["The gradients are for atoms at rest. Vzz is the tensor's principal value of largest size. A coupling is the size of eQVzz/h, for the isotope's tabulated quadrupole moment Q (Stone, IAEA, INDC(NDS)-0833, 2021). A site's number counts its element's sites in the structure's order.", "Spin–orbit coupling is left out, which can move the gradients at and beside In. In our tests it moved some heavy elements' by next to nothing, and Bi's in Bi₂Se₃ by over half.", "The remaining notes are on the crystal's structure and ground state.", "The gap of an oxide of Zn, Cd, In or tetravalent Sn in r²SCAN is often half the real one."], "caution": "The crystal's structure or ground state is in some doubt; see the notes after the results.", "structure": {"cell": {"a": 3.409, "c": 41.712}, "sites": [["Zn", "3a", 0, 0, 0], ["Zn", "3a", 0, 0, 0.1312], ["Zn", "3a", 0, 0, 0.5239], ["In", "3a", 0, 0, 0.2619], ["In", "3a", 0, 0, 0.3992], ["O", "3a", 0, 0, 0.0673], ["O", "3a", 0, 0, 0.1784], ["O", "3a", 0, 0, 0.3471], ["O", "3a", 0, 0, 0.452], ["O", "3a", 0, 0, 0.571], ["O", "3a", 0, 0, 0.9536]], "relaxed_in": "r²SCAN", "starting_structure": "a calculated one from the Alexandria database"}, "values": {"sites": {"Zn1": {"Vzz_1e21_V_per_m2": -2.35, "asymmetry": 0.0, "isotope": "67Zn", "quadrupole_coupling_size_MHz": 6.93, "highest_NQR_line_MHz": 2.08}, "Zn2": {"Vzz_1e21_V_per_m2": -1.25, "asymmetry": 0.0, "isotope": "67Zn", "quadrupole_coupling_size_MHz": 3.7, "highest_NQR_line_MHz": 1.11}, "Zn3": {"Vzz_1e21_V_per_m2": -0.49, "asymmetry": 0.0, "isotope": "67Zn", "quadrupole_coupling_size_MHz": 1.45, "highest_NQR_line_MHz": 0.435}, "In1": {"Vzz_1e21_V_per_m2": 9.75, "asymmetry": 0.0, "Vzz_axis": "along c", "isotope": "115In", "quadrupole_coupling_size_MHz": 182, "highest_NQR_line_MHz": 30.3}, "In2": {"Vzz_1e21_V_per_m2": 3.34, "asymmetry": 0.0, "Vzz_axis": "along c (towards a neighbouring O)", "isotope": "115In", "quadrupole_coupling_size_MHz": 62.3, "highest_NQR_line_MHz": 10.4}, "O1": {"Vzz_1e21_V_per_m2": -7.97, "asymmetry": 0.0, "isotope": "17O", "quadrupole_coupling_size_MHz": 4.93, "highest_NQR_line_MHz": 1.48}, "O2": {"Vzz_1e21_V_per_m2": -1.67, "asymmetry": 0.0, "isotope": "17O", "quadrupole_coupling_size_MHz": 1.03, "highest_NQR_line_MHz": 0.31}, "O3": {"Vzz_1e21_V_per_m2": -0.95, "asymmetry": 0.0, "isotope": "17O", "quadrupole_coupling_size_MHz": 0.586, "highest_NQR_line_MHz": 0.176}, "O4": {"Vzz_1e21_V_per_m2": -1.11, "asymmetry": 0.0, "isotope": "17O", "quadrupole_coupling_size_MHz": 0.686, "highest_NQR_line_MHz": 0.206}, "O5": {"Vzz_1e21_V_per_m2": -0.34, "asymmetry": 0.0, "isotope": "17O", "quadrupole_coupling_size_MHz": 0.21, "highest_NQR_line_MHz": 0.063}, "O6": {"Vzz_1e21_V_per_m2": 0.36, "asymmetry": 0.0, "isotope": "17O", "quadrupole_coupling_size_MHz": 0.226, "highest_NQR_line_MHz": 0.068}}}, "ground_state": {"method": "r²SCAN", "program": "dft", "energy_above_hull_meV_per_atom": 84, "magnetic_order": "none"}, "notes_on_the_results": {"notes": ["By Löwdin's projections, In1's p orbital along the axis of Vzz holds 0.40 electrons, and the two across it 0.39 each on average; In2's p orbital along the axis of Vzz holds 0.44 electrons, and the two across it 0.41 each on average. These counts move charge from anions to cations, so they compare only between sites with like neighbours, and to about 0.03 electron. In our tests an imbalance of under 0.2 electron followed the gradient poorly.", "The remaining notes are on the crystal's structure and ground state.", "Another structure of this formula, one from the Materials Project in space group P2_1/m, lies 44 meV per atom below the crystal."]}, "run_times": {"this_property": ["r²SCAN single point with electric field gradients (11 atoms, 289 k-points): 15 s on 4 vCPUs (AMD EPYC).", "r²SCAN single point (11 atoms, 289 k-points): 18 s on 4 vCPUs (AMD EPYC).", "Together these used 2.2 vCPU-minutes."]}}